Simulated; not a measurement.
{"formula": "Mn2NiPd5", "space_group": "I4/mmm", "property": "electric field gradients and quadrupole couplings", "method": {"name": "r²SCAN", "program": "our DFT code", "known_error": "In our tests on 74 crystals, none a known magnet or with a U, 83 quadrupole couplings lay typically 10% from the measured ones, but small ones can be far off, and in four salts with nearly degenerate d orbitals Fe's Mössbauer splittings were mostly 1.6 to 3 times too large."}, "notes": ["The gradients are for atoms at rest. Vzz is the tensor's principal value of largest size. A coupling is the size of eQVzz/h, for the isotope's tabulated quadrupole moment Q (Stone, IAEA, INDC(NDS)-0833, 2021). A site's number counts its element's sites in the structure's order.", "The gradient at Ni is less sure than the known error says. In our repeats of gradients over 0.3 × 10²¹ V/m² that passed our other checks, our DFT code's and VASP's sizes differed by over a quarter at 17 of 48 sites of Ni and 12 of 44 of Ir, against 4% of all others.", "The gradients are those of the magnetic state, whose order, uneven filling of the orbitals or slight distortion can give a site a gradient or an asymmetry that the structure's symmetry forbids. Where it makes a site's atoms differ, the largest is given. An NQR line leaves out the hyperfine field of that order, which would split it.", "The remaining notes are on the crystal's structure and ground state.", "r²SCAN can give a metal moments that are too large, or that the real one lacks, and can choose the wrong order."], "caution": "Some of these results are doubtful; see the notes after them.", "structure": {"cell": {"a": 5.499, "c": 7.561}, "sites": [["Mn", "4c", 0, 0.5, 0], ["Ni", "2a", 0, 0, 0], ["Pd", "2b", 0, 0, 0.5], ["Pd", "8f", 0.25, 0.25, 0.25]], "relaxed_in": "r²SCAN", "starting_structure": "a calculated one from the Alexandria database"}, "values": {"sites": {"Mn": {"Vzz_1e21_V_per_m2": 0.51, "asymmetry": 0.79, "Vzz_axis": "at right angles to c (towards a neighbouring Ni)", "isotope": "55Mn", "quadrupole_coupling_size_MHz": 4.05, "highest_NQR_line_MHz": 1.11}, "Ni": {"Vzz_1e21_V_per_m2": 4.03, "asymmetry": 0.0, "isotope": "61Ni", "quadrupole_coupling_size_MHz": 15.8, "highest_NQR_line_MHz": 7.9}, "Pd1": {"Vzz_1e21_V_per_m2": -2.36, "asymmetry": 0.0, "isotope": "105Pd", "quadrupole_coupling_size_MHz": 37.7, "highest_NQR_line_MHz": 11.3}, "Pd2": {"Vzz_1e21_V_per_m2": -2.38, "asymmetry": 0.99, "isotope": "105Pd", "quadrupole_coupling_size_MHz": 38.1, "highest_NQR_line_MHz": 10.1}}}, "ground_state": {"method": "r²SCAN", "program": "our DFT code", "energy_above_hull_meV_per_atom": 43, "magnetic_order": "ferromagnetic"}, "notes_on_the_results": {"notes": ["By Löwdin's projections, Mn's d orbitals hold 5.47 electrons, and dxy + dx²−y² − (dxz + dyz)/2 − dz² is −0.01, with z along the axis of Vzz. These counts move charge from anions to cations, so they compare only between sites with like neighbours, and to about 0.03 electron. A positive imbalance makes Vzz more positive, but uneven p orbitals, which aren't counted, often outweigh it.", "The gradient at Pd1 and Pd2 is what is left of large parts that cancel. In our repeats of gradients over 0.3 × 10²¹ V/m² that passed our other checks, our DFT code's and VASP's sizes differed by over a quarter at 3 of 36 sites of Pd and 12 of 55 of Pt.", "At Ni, Pd1 and Pd2, a coarser mesh of k-points may change the gradient by up to a quarter, or by 0.04 × 10²¹ V/m² where it is small.", "Where the asymmetry is near 1, Vzz's sign and axis say little."]}, "run_times": {"this_property": ["Our DFT code, r²SCAN single point with electric field gradients, 2 runs (8 atoms, spin-polarised): 42 s (1,536 k-points) and 78 s (15×15×15 k-mesh) on 16 vCPUs (AMD EPYC).", "Our DFT code, r²SCAN single point (8 atoms, 9×9×9 k-mesh, spin-polarised): 80 s on 4 vCPUs (AMD EPYC).", "Together these used 37 vCPU-minutes."]}}